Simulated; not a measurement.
{"formula": "Ca4YPt5", "space_group": "P4/mmm", "property": "relaxed structure and formation energy", "method": {"name": "r²SCAN", "program": "our DFT code", "known_error": "On alloys and other crystals with few anions or none in our tests, it missed measured formation enthalpies by 0.05 eV per atom and volumes by 1.5% on average. Its competing phases and elements may have used any of our builds. Put on one zero, their energies agreed within 0.13 meV per atom in nine of ten, but about one magnetic run in fifty ended in another state."}, "notes": ["A learned potential took the relaxation's first steps, and DFT finished it. No distortion of lower symmetry was looked for, except any that an order of spins or orbitals brings, so the crystal may be unstable against one.", "The values with spin–orbit coupling rest on a further run, with no atom moved. All the others leave it out. In our tests on six compounds, our DFT code and VASP differed by 0.01 eV per atom on average in the coupling's effect on the formation energy.", "The hull is built from a list of measured and predicted phases of these elements, in the same method. Most of those were relaxed by a learned potential and then loosely by DFT, which in a few left the potential's cell as it was.", "In our tests the cohesive energies of 22 transition metals missed by 0.4 eV per atom on average, and a compound carries its elements' errors in proportion.", "The states at the Fermi level are averaged over about 0.1 eV.", "A label such as Ca1 counts that element's sites, in the structure's order.", "The formation energy is relative to fcc Ca, hcp Y (ferromagnetic in r²SCAN, unlike the real metal; the moments lower that metal by about 40 meV per Y atom) and fcc Pt.", "Our list of phases has no other structure of this formula, so none was compared."], "values": {"formation_energy_eV_per_atom": -1.018, "energy_above_hull_meV_per_atom": 33, "cohesive_energy_eV_per_atom": 5.1, "band_gap_eV": 0.0, "states_at_fermi_level_per_eV_per_atom": 0.21, "unenhanced_sommerfeld_coefficient_mJ_per_K2_per_mol_of_atoms": 0.5, "density_g_per_cm3": 9.7, "volume_Å3_per_atom": 20.97, "magnetic_order": "none", "formation_energy_with_spin_orbit_eV_per_atom": -0.954, "band_gap_with_spin_orbit_eV": 0.0, "states_at_fermi_level_with_spin_orbit_per_eV_per_atom": 0.25, "dimensions_of_bonding": 3, "is_polar": false, "nearest_neighbours_Å": {"Y–Pt": 2.95, "Ca–Pt": 2.98}, "neighbours": {"Ca1": "8 Pt (4 at 2.98 and 4 at 3.10 Å), 5 Ca (1 at 3.44 and 4 at 3.47 Å) and 1 Y at 3.53 Å", "Ca2": "8 Pt (4 at 3.00 and 4 at 3.01 Å) and 6 Ca (2 at 3.44 and 4 at 3.47 Å)", "Y": "8 Pt at 2.95 Å, 4 Y at 3.47 Å and 2 Ca at 3.53 Å", "Pt1": "8 Ca at 3.00 Å and 6 Pt at 3.47 Å", "Pt2": "4 Y at 2.95 Å, 4 Ca at 3.10 Å and 5 Pt (1 at 3.26 and 4 at 3.47 Å)", "Pt3": "8 Ca (4 at 2.98 and 4 at 3.01 Å) and 5 Pt at 3.47 Å"}, "lowest_mixture_of_other_formulas": [{"formula": "CaPt", "space_group": "P6_3/mmc", "share_of_atoms": 0.6, "formation_energy_eV_per_atom": -0.971, "structure_is_by_analogy": true}, {"formula": "CaYPt2", "space_group": "Pmn2_1", "share_of_atoms": 0.4, "formation_energy_eV_per_atom": -1.172, "structure_is_by_analogy": true}], "energy_above_that_mixture_meV_per_atom": 33}, "structure": {"cell": {"a": 3.473, "c": 17.381}, "sites": [["Ca", "2g", 0, 0, 0.203], ["Ca", "2g", 0, 0, 0.4009], ["Y", "1a", 0, 0, 0], ["Pt", "1d", 0.5, 0.5, 0.5], ["Pt", "2h", 0.5, 0.5, 0.0937], ["Pt", "2h", 0.5, 0.5, 0.3005]], "relaxed_in": "r²SCAN", "before_relaxation": {"source": "a calculated one from the Alexandria database", "space_group": "P4/mmm", "cell": {"a": 3.506, "c": 17.426}, "sites": [["Ca", "2g", 0, 0, 0.203], ["Ca", "2g", 0, 0, 0.4008], ["Y", "1a", 0, 0, 0], ["Pt", "1d", 0.5, 0.5, 0.5], ["Pt", "2h", 0.5, 0.5, 0.0941], ["Pt", "2h", 0.5, 0.5, 0.3004]]}}, "notes_on_the_results": {"notes": ["The relaxed crystal is itself among the listed phases, one from Alexandria.", "No lower state came from starting with parallel spins."]}, "run_times": {"relaxation_and_ground_state": ["The learned potential PET-MAD, first guess at the structure, which DFT may not use (10 atoms): 10 s on 4 vCPUs (Intel Xeon).", "Our DFT code, r²SCAN single point, 5 runs (10 atoms): from 7 s (50 k-points, spin-polarised) to 22 s (392 k-points) on 4 vCPUs (AMD EPYC), summing to 79 s.", "Our DFT code, r²SCAN relaxation (10 atoms, 256 k-points, 4 steps): 10 s on 16 vCPUs (AMD EPYC).", "Our DFT code, r²SCAN single point with band energies (10 atoms, 256 k-points, bands at 130 k-points): 14 s on 16 vCPUs (AMD EPYC).", "Our DFT code, r²SCAN single point with density of states (10 atoms, 98 k-points, 784-point k-mesh for the density of states): 21 s on 4 vCPUs (AMD EPYC).", "Our DFT code, r²SCAN+SOC single point with density of states (10 atoms, 98 k-points, 784-point k-mesh for the density of states): 35 s on 16 vCPUs (AMD EPYC).", "Together these used 23 vCPU-minutes."]}}